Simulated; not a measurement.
{"material": "amorphous Ga₂Si₂O₇ on Ge", "family": "amorphous insulators on silicon, germanium and other cubic channels", "design": {"channel": "Ge", "host": "Ga", "guest": "Si", "share": 0.5, "nitrogen": 0}, "what": "one periodic stack of amorphous Ga₂Si₂O₇ and Ge(001), with two interfaces", "formula": "Ga26Ge88O107Si26", "method": "A stack is periodic, with two abrupt interfaces on Ge(001), and has no native oxide, interlayer, hydrogen or fixed charge. The insulator has just enough extra anions to take the electrons of the faces' cut bonds. The insulator was melted and quenched between the faces by the learned potential PET-MAD, with every mass set to 25 u, under restraints that keep the channel whole, its back bonds free of anions, the anions apart and the film unpolarised. Then r²SCAN relaxed it for up to about eight steps at one k-point, with the channel's inner planes held, and lined up the two sides by the potentials at their atoms. The insulator's edges are medians over 6 cells of the glass alone, which PET-MAD quenched and r²SCAN relaxed. They are from PBE0 with 1/ε∞ of exact exchange, in one snapshot of PET-MAD's zero-point and 300 K vibrations. The channel's edges are HSE06's at r²SCAN's lattice, with the valence edge raised as spin–orbit coupling raises r²SCAN's. The code is our DFT code, but for the channel's lattice and spin–orbit shift and the glass's ε∞, which are VASP's.", "check_against_measurements": {"summary": "This method failed its check, against internal photoemission from one group on 12 channels and photoemission from seven groups on silicon. Between channels, a change in the insulator's conduction edge over the channel's valence edge was 0.68 eV off (root mean square), where 0.5 was allowed and predicting no change gives 0.70. A change of insulator was 0.69 eV off for electrons, against 0.64, and 0.87 for holes, against 0.92. Without silica, both were about twice as far off as predicting no change. Against internal photoemission, the conduction edges of insulators other than silica lay 0.5 eV too low on silicon, on average, and 0.5 eV too high on germanium. Barriers for holes were 0.7 eV too high on average, and Al₂O₃'s and HfO₂'s on silicon 0.9 to 2.3 eV too high. Nine of the alloy channels weren't compared, SiGe among them. The channel's gap, which the barrier for electrons subtracts, is unchecked, as are the density, the permittivity and the bonds.", "properties": {}}, "caveats": ["The potential feels no long-range field, and it sets where the ions near the interface end up, and so the interface's dipole. Melting eight pairs again in r²SCAN moved their mean barriers by up to 0.7 eV, and the standard errors leave that out.", "A stack has a gap if r²SCAN gives it over 0.3 eV at its one k-point. The others are averaged in, and the mean is unsound if they are the majority.", "By our own rule, a cell is partly crystallised if its cations' strongest Bragg peak is over half a perfect crystal's. Glassy ones have 0.15 to 0.4 of it, and some lie between.", "The hybrid's gaps of these glasses can miss those of real films by about 2 eV either way. Silica's is 9.9 eV against a measured 8.9 (Afanas'ev and Stesmans, 2000)."], "this_stack": {"electron_barrier_ev": 2.22, "hole_barrier_ev": 3.999, "r2scan_gap_at_one_k_point_ev": 0.632}, "mean_of_all_stacks": {"electron_barrier_ev": 2.037, "hole_barrier_ev": 4.182, "percent_with_a_gap": 100.0}, "partly_crystallised": false, "strongest_bragg_peak_of_the_cations": 0.166, "mean_atom_of_the_channel_faces": {"bonds_to_insulator_anions": 2.125, "bonds_to_insulator_cations": 0.0, "bonds_along_the_face": 0.0, "share_with_under_four_bonds": 0.0}, "largest_force_left_ev_angstrom": 0.382, "quench_ps": 14.1, "structure_from_learned_potential": {"lattice_angstrom": [[11.361, 0.0, 0.0], [0.0, 11.361, 0.0], [0.0, 0.0, 32.734]], "sites_fractional": [["Ge", 0.968, 0.9638, 0.444], ["Ge", 0.2494, 0.2138, 0.4347], ["Ge", 0.027, 0.534, 0.4378], ["Ge", 0.2269, 0.754, 0.4252], ["Ge", 0.553, 0.0159, 0.4402], ["Ge", 0.7622, 0.2408, 0.4355], ["Ge", 0.5451, 0.5598, 0.4376], ["Ge", 0.7646, 0.7575, 0.4182], ["Ge", 0.1302, 0.3701, 0.3971], ["Ge", 0.3974, 0.1188, 0.3931], ["Ge", 0.1086, 0.888, 0.386], ["Ge", 0.3796, 0.6304, 0.393], ["Ge", 0.6286, 0.3826, 0.3981], ["Ge", 0.8886, 0.1198, 0.3909], ["Ge", 0.6306, 0.8871, 0.3853], ["Ge", 0.8908, 0.6185, 0.3858], ["Ge", 0.0037, 0.2554, 0.3488], ["Ge", 0.2568, 0.004, 0.3483], ["Ge", 0.0018, 0.752, 0.3438], ["Ge", 0.2537, 0.4974, 0.3507], ["Ge", 0.5066, 0.2576, 0.35], ["Ge", 0.7579, 0.0101, 0.3453], ["Ge", 0.4987, 0.755, 0.3473], ["Ge", 0.7507, 0.4953, 0.3485], ["Ge", 0.125, 0.125, 0.3037], ["Ge", 0.375, 0.375, 0.3037], ["Ge", 0.125, 0.625, 0.3037], ["Ge", 0.375, 0.875, 0.3037], ["Ge", 0.625, 0.125, 0.3037], ["Ge", 0.875, 0.375, 0.3037], ["Ge", 0.625, 0.625, 0.3037], ["Ge", 0.875, 0.875, 0.3037], ["Ge", 0.0, 0.0, 0.2603], ["Ge", 0.25, 0.25, 0.2603], ["Ge", 0.0, 0.5, 0.2603], ["Ge", 0.25, 0.75, 0.2603], ["Ge", 0.5, 0.0, 0.2603], ["Ge", 0.75, 0.25, 0.2603], ["Ge", 0.5, 0.5, 0.2603], ["Ge", 0.75, 0.75, 0.2603], ["Ge", 0.125, 0.375, 0.2169], ["Ge", 0.375, 0.125, 0.2169], ["Ge", 0.125, 0.875, 0.2169], ["Ge", 0.375, 0.625, 0.2169], ["Ge", 0.625, 0.375, 0.2169], ["Ge", 0.875, 0.125, 0.2169], ["Ge", 0.625, 0.875, 0.2169], ["Ge", 0.875, 0.625, 0.2169], ["Ge", 0.0, 0.25, 0.1735], ["Ge", 0.25, 0.0, 0.1735], ["Ge", 0.0, 0.75, 0.1735], ["Ge", 0.25, 0.5, 0.1735], ["Ge", 0.5, 0.25, 0.1735], ["Ge", 0.75, 0.0, 0.1735], ["Ge", 0.5, 0.75, 0.1735], ["Ge", 0.75, 0.5, 0.1735], ["Ge", 0.125, 0.125, 0.1302], ["Ge", 0.375, 0.375, 0.1302], ["Ge", 0.125, 0.625, 0.1302], ["Ge", 0.375, 0.875, 0.1302], ["Ge", 0.625, 0.125, 0.1302], ["Ge", 0.875, 0.375, 0.1302], ["Ge", 0.625, 0.625, 0.1302], ["Ge", 0.875, 0.875, 0.1302], ["Ge", 0.0087, 0.9901, 0.0891], ["Ge", 0.2486, 0.2568, 0.0867], ["Ge", 0.9987, 0.499, 0.0875], ["Ge", 0.2573, 0.7488, 0.084], ["Ge", 0.4975, 0.0016, 0.0853], ["Ge", 0.7565, 0.245, 0.0844], ["Ge", 0.5075, 0.4926, 0.0821], ["Ge", 0.742, 0.7573, 0.0866], ["Ge", 0.1245, 0.3819, 0.0425], ["Ge", 0.3719, 0.1321, 0.0446], ["Ge", 0.1323, 0.8802, 0.042], ["Ge", 0.3804, 0.6219, 0.0383], ["Ge", 0.6421, 0.3686, 0.035], ["Ge", 0.881, 0.1, 0.0459], ["Ge", 0.6228, 0.8816, 0.0387], ["Ge", 0.8727, 0.6285, 0.0482], ["Ge", 0.0153, 0.2248, 0.0085], ["Ge", 0.2282, 0.0333, 0.9994], ["Ge", 0.0042, 0.7437, 0.006], ["Ge", 0.2202, 0.532, 0.9973], ["Ge", 0.5082, 0.2318, 0.9975], ["Ge", 0.787, 0.9583, 0.9913], ["Ge", 0.5148, 0.7392, 0.9914], ["Ge", 0.7539, 0.539, 0.9933], ["O", 0.294, 0.8598, 0.4579], ["O", 0.098, 0.6174, 0.746], ["O", 0.123, 0.2525, 0.6926], ["O", 0.4462, 0.3574, 0.9764], ["O", 0.6999, 0.2045, 0.6973], ["Ga", 0.853, 0.4305, 0.5087], ["O", 0.5358, 0.5308, 0.565], ["O", 0.0933, 0.3151, 0.8542], ["O", 0.4709, 0.1614, 0.5331], ["O", 0.7949, 0.2633, 0.6287], ["O", 0.9688, 0.524, 0.4871], ["O", 0.3193, 0.2973, 0.4726], ["Si", 0.1093, 0.6467, 0.7944], ["Si", 0.7657, 0.2968, 0.729], ["O", 0.6568, 0.6646, 0.9773], ["O", 0.5345, 0.8483, 0.6717], ["Ga", 0.3366, 0.2306, 0.5222], ["O", 0.9602, 0.6825, 0.8911], ["O", 0.2018, 0.6188, 0.6174], ["O", 0.8104, 0.5464, 0.628], ["O", 0.852, 0.8559, 0.4488], ["O", 0.927, 0.062, 0.4833], ["Si", 0.7217, 0.8995, 0.7748], ["O", 0.1152, 0.1324, 0.9814], ["Si", 0.0596, 0.9242, 0.7179], ["O", 0.121, 0.5231, 0.8204], ["O", 0.8175, 0.9889, 0.7962], ["O", 0.8636, 0.4509, 0.8881], ["O", 0.204, 0.2991, 0.6206], ["Si", 0.2631, 0.8407, 0.7756], ["O", 0.6227, 0.5031, 0.9044], ["O", 0.3553, 0.8598, 0.8727], ["O", 0.1991, 0.2276, 0.5465], ["O", 0.156, 0.7233, 0.5431], ["O", 0.7621, 0.1466, 0.5529], ["Ga", 0.8758, 0.242, 0.5797], ["Ga", 0.7842, 0.059, 0.5051], ["O", 0.1163, 0.329, 0.7715], ["O", 0.6375, 0.5599, 0.826], ["O", 0.0116, 0.7331, 0.8152], ["O", 0.4933, 0.0263, 0.8897], ["O", 0.3693, 0.2347, 0.746], ["Si", 0.2152, 0.9575, 0.4831], ["Ga", 0.2175, 0.2215, 0.8658], ["Si", 0.6158, 0.6129, 0.8713], ["O", 0.2984, 0.9839, 0.9558], ["O", 0.9138, 0.2895, 0.9731], ["Ga", 0.8539, 0.0404, 0.8584], ["Ga", 0.7619, 0.7481, 0.9364], ["O", 0.5257, 0.9454, 0.486], ["O", 0.1138, 0.6668, 0.4554], ["O", 0.4585, 0.7754, 0.9429], ["O", 0.7931, 0.4134, 0.7029], ["O", 0.2074, 0.0672, 0.6081], ["O", 0.0141, 0.1765, 0.5908], ["O", 0.0643, 0.4973, 0.9198], ["O", 0.509, 0.3096, 0.8937], ["O", 0.8389, 0.2968, 0.4774], ["O", 0.3104, 0.4807, 0.7637], ["Ga", 0.9987, 0.1603, 0.7003], ["Si", 0.7658, 0.1443, 0.6587], ["O", 0.1125, 0.6453, 0.9844], ["O", 0.6088, 0.6393, 0.6312], ["Ga", 0.9111, 0.1086, 0.7779], ["O", 0.1086, 0.9828, 0.6758], ["Si", 0.3313, 0.6448, 0.6352], ["O", 0.1204, 0.8553, 0.871], ["O", 0.1648, 0.8556, 0.7396], ["O", 0.8873, 0.1923, 0.8994], ["Si", 0.7719, 0.7814, 0.5462], ["Ga", 0.6746, 0.026, 0.5812], ["O", 0.4815, 0.666, 0.8728], ["Si", 0.1416, 0.3604, 0.6595], ["O", 0.7772, 0.768, 0.7619], ["O", 0.4067, 0.5256, 0.6326], ["O", 0.776, 0.7675, 0.5962], ["O", 0.3879, 0.7449, 0.6069], ["O", 0.3874, 0.8424, 0.7528], ["O", 0.8906, 0.2258, 0.7395], ["O", 0.776, 0.7357, 0.6767], ["O", 0.3095, 0.2659, 0.8213], ["O", 0.2448, 0.9434, 0.8086], ["O", 0.8859, 0.8252, 0.9739], ["O", 0.1869, 0.0791, 0.4569], ["Si", 0.8251, 0.2235, 0.942], ["O", 0.8896, 0.7484, 0.5224], ["Si", 0.6047, 0.5743, 0.5246], ["Ga", 0.0411, 0.7389, 0.506], ["Ga", 0.4662, 0.8757, 0.6234], ["O", 0.279, 0.4815, 0.9503], ["O", 0.3235, 0.9253, 0.6555], ["Ga", 0.3437, 0.4415, 0.8184], ["O", 0.5186, 0.1206, 0.9584], ["O", 0.9037, 0.397, 0.5626], ["O", 0.7104, 0.307, 0.9361], ["O", 0.6994, 0.0567, 0.8719], ["O", 0.2932, 0.2338, 0.9161], ["Ga", 0.8843, 0.312, 0.8576], ["Si", 0.425, 0.2358, 0.7917], ["O", 0.5981, 0.4052, 0.6305], ["O", 0.9945, 0.6536, 0.593], ["O", 0.3157, 0.4564, 0.8729], ["O", 0.5228, 0.9575, 0.5787], ["Si", 0.2368, 0.926, 0.858], ["O", 0.0236, 0.424, 0.645], ["Si", 0.3898, 0.7439, 0.8997], ["O", 0.0816, 0.8947, 0.4847], ["O", 0.6799, 0.1117, 0.461], ["Ga", 0.2063, 0.5423, 0.9031], ["O", 0.7071, 0.7124, 0.8865], ["O", 0.0271, 0.0465, 0.7427], ["Si", 0.0631, 0.3888, 0.8117], ["O", 0.894, 0.0913, 0.6675], ["O", 0.5039, 0.1279, 0.8037], ["Si", 0.6386, 0.3624, 0.8973], ["O", 0.3181, 0.6797, 0.6858], ["O", 0.7076, 0.4866, 0.5119], ["Si", 0.1925, 0.9527, 0.6367], ["Ga", 0.3847, 0.3677, 0.9239], ["Ga", 0.5672, 0.0223, 0.8383], ["O", 0.707, 0.3234, 0.8547], ["O", 0.9477, 0.843, 0.7104], ["Si", 0.9955, 0.7917, 0.8612], ["Ga", 0.369, 0.0859, 0.9201], ["Ga", 0.4454, 0.0027, 0.5303], ["O", 0.6577, 0.7072, 0.5312], ["O", 0.7444, 0.9265, 0.5402], ["Ga", 0.2388, 0.5765, 0.7234], ["O", 0.8986, 0.8916, 0.8693], ["O", 0.1347, 0.8419, 0.613], ["O", 0.6633, 0.6623, 0.4436], ["O", 0.7671, 0.0986, 0.9589], ["O", 0.6084, 0.9031, 0.8033], ["Si", 0.5385, 0.5231, 0.6143], ["O", 0.2394, 0.0601, 0.8751], ["O", 0.2636, 0.6867, 0.9065], ["Ga", 0.6276, 0.0382, 0.9238], ["O", 0.9314, 0.1558, 0.8292], ["O", 0.8509, 0.5921, 0.9503], ["O", 0.695, 0.3159, 0.7695], ["Ga", 0.6466, 0.4085, 0.8101], ["O", 0.5022, 0.5637, 0.4891], ["Ga", 0.9562, 0.5054, 0.604], ["Si", 0.1232, 0.7128, 0.591], ["Ga", 0.4004, 0.8315, 0.6992], ["O", 0.2382, 0.7142, 0.7978], ["Si", 0.7451, 0.6777, 0.6334], ["Si", 0.8076, 0.8166, 0.7154], ["Si", 0.1544, 0.1922, 0.5913], ["Ga", 0.7421, 0.4087, 0.6515], ["O", 0.7309, 0.9381, 0.7248], ["O", 0.2273, 0.4376, 0.6908], ["O", 0.2858, 0.9867, 0.524], ["O", 0.6871, 0.0515, 0.6341], ["O", 0.9227, 0.3927, 0.8103], ["O", 0.6937, 0.8998, 0.9477], ["Ga", 0.2447, 0.3322, 0.7392], ["O", 0.4871, 0.3676, 0.8024], ["Si", 0.9374, 0.5497, 0.9101]]}, "structure_after_r2scan": {"lattice_angstrom": [[11.361, 0.0, 0.0], [0.0, 11.361, 0.0], [0.0, 0.0, 32.734]], "sites_fractional": [["Ge", 0.9574, 0.962, 0.4431], ["Ge", 0.2513, 0.2044, 0.4378], ["Ge", 0.0164, 0.5345, 0.4387], ["Ge", 0.22, 0.7464, 0.4262], ["Ge", 0.5461, 0.0142, 0.4362], ["Ge", 0.7498, 0.2416, 0.4355], ["Ge", 0.5405, 0.5574, 0.4352], ["Ge", 0.7644, 0.7474, 0.4185], ["Ge", 0.1295, 0.3666, 0.4012], ["Ge", 0.3901, 0.1176, 0.3911], ["Ge", 0.1051, 0.8836, 0.3875], ["Ge", 0.377, 0.6312, 0.3926], ["Ge", 0.6214, 0.3803, 0.397], ["Ge", 0.8802, 0.1198, 0.393], ["Ge", 0.6341, 0.8826, 0.3857], ["Ge", 0.8888, 0.6136, 0.3838], ["Ge", 0.0019, 0.2521, 0.3502], ["Ge", 0.2516, 0.9986, 0.3476], ["Ge", 0.0011, 0.7503, 0.3433], ["Ge", 0.251, 0.4952, 0.3511], ["Ge", 0.5033, 0.2549, 0.3485], ["Ge", 0.7571, 0.0087, 0.345], ["Ge", 0.4986, 0.7551, 0.3469], ["Ge", 0.7474, 0.4922, 0.3473], ["Ge", 0.125, 0.125, 0.3037], ["Ge", 0.375, 0.375, 0.3037], ["Ge", 0.125, 0.625, 0.3037], ["Ge", 0.375, 0.875, 0.3037], ["Ge", 0.625, 0.125, 0.3037], ["Ge", 0.875, 0.375, 0.3037], ["Ge", 0.625, 0.625, 0.3037], ["Ge", 0.875, 0.875, 0.3037], ["Ge", 0.0, 0.0, 0.2603], ["Ge", 0.25, 0.25, 0.2603], ["Ge", 0.0, 0.5, 0.2603], ["Ge", 0.25, 0.75, 0.2603], ["Ge", 0.5, 0.0, 0.2603], ["Ge", 0.75, 0.25, 0.2603], ["Ge", 0.5, 0.5, 0.2603], ["Ge", 0.75, 0.75, 0.2603], ["Ge", 0.125, 0.375, 0.2169], ["Ge", 0.375, 0.125, 0.2169], ["Ge", 0.125, 0.875, 0.2169], ["Ge", 0.375, 0.625, 0.2169], ["Ge", 0.625, 0.375, 0.2169], ["Ge", 0.875, 0.125, 0.2169], ["Ge", 0.625, 0.875, 0.2169], ["Ge", 0.875, 0.625, 0.2169], ["Ge", 0.0, 0.25, 0.1735], ["Ge", 0.25, 0.0, 0.1735], ["Ge", 0.0, 0.75, 0.1735], ["Ge", 0.25, 0.5, 0.1735], ["Ge", 0.5, 0.25, 0.1735], ["Ge", 0.75, 0.0, 0.1735], ["Ge", 0.5, 0.75, 0.1735], ["Ge", 0.75, 0.5, 0.1735], ["Ge", 0.125, 0.125, 0.1302], ["Ge", 0.375, 0.375, 0.1302], ["Ge", 0.125, 0.625, 0.1302], ["Ge", 0.375, 0.875, 0.1302], ["Ge", 0.625, 0.125, 0.1302], ["Ge", 0.875, 0.375, 0.1302], ["Ge", 0.625, 0.625, 0.1302], ["Ge", 0.875, 0.875, 0.1302], ["Ge", 0.0058, 0.9919, 0.0893], ["Ge", 0.2465, 0.2568, 0.0875], ["Ge", 0.9966, 0.4993, 0.0886], ["Ge", 0.2571, 0.7471, 0.0844], ["Ge", 0.4961, 0.0035, 0.0858], ["Ge", 0.7542, 0.2447, 0.0844], ["Ge", 0.5037, 0.4937, 0.0821], ["Ge", 0.7398, 0.7577, 0.0878], ["Ge", 0.1161, 0.3774, 0.044], ["Ge", 0.3676, 0.1319, 0.0449], ["Ge", 0.1279, 0.8758, 0.0435], ["Ge", 0.3745, 0.6189, 0.0368], ["Ge", 0.6346, 0.3654, 0.0352], ["Ge", 0.8751, 0.0981, 0.0455], ["Ge", 0.621, 0.8812, 0.0403], ["Ge", 0.8667, 0.6265, 0.0501], ["Ge", 0.0054, 0.2237, 0.0083], ["Ge", 0.22, 0.031, 0.0024], ["Ge", 0.9959, 0.7406, 0.0084], ["Ge", 0.2069, 0.5253, 0.9993], ["Ge", 0.4955, 0.2369, 0.9965], ["Ge", 0.7795, 0.9551, 0.9922], ["Ge", 0.5151, 0.741, 0.995], ["Ge", 0.7449, 0.5388, 0.9965], ["O", 0.2796, 0.846, 0.4632], ["O", 0.0666, 0.605, 0.7481], ["O", 0.0688, 0.2345, 0.6888], ["O", 0.4268, 0.3585, 0.9749], ["O", 0.6528, 0.2089, 0.6936], ["Ga", 0.8316, 0.4422, 0.5086], ["O", 0.4954, 0.5399, 0.5626], ["O", 0.0653, 0.2977, 0.855], ["O", 0.4822, 0.1121, 0.5386], ["O", 0.768, 0.2668, 0.6277], ["O", 0.9405, 0.5478, 0.4865], ["O", 0.3394, 0.2458, 0.4791], ["Si", 0.0843, 0.6281, 0.7964], ["Si", 0.7189, 0.2993, 0.726], ["O", 0.6513, 0.6617, 0.9795], ["O", 0.4975, 0.8338, 0.6733], ["Ga", 0.3321, 0.1681, 0.5272], ["O", 0.904, 0.6999, 0.8969], ["O", 0.1611, 0.6098, 0.6159], ["O", 0.7736, 0.5458, 0.6265], ["O", 0.8681, 0.8292, 0.4497], ["O", 0.905, 0.0548, 0.4832], ["Si", 0.6803, 0.8956, 0.775], ["O", 0.109, 0.1301, 0.9836], ["Si", 0.0149, 0.9162, 0.72], ["O", 0.1166, 0.5001, 0.8188], ["O", 0.7709, 0.9927, 0.7952], ["O", 0.8462, 0.4448, 0.8912], ["O", 0.1693, 0.2964, 0.622], ["Si", 0.2242, 0.8322, 0.7779], ["O", 0.6033, 0.499, 0.9067], ["O", 0.3279, 0.8477, 0.8798], ["O", 0.2009, 0.2118, 0.5512], ["O", 0.1149, 0.7169, 0.5421], ["O", 0.7373, 0.157, 0.5502], ["Ga", 0.8501, 0.2448, 0.578], ["Ga", 0.7649, 0.0563, 0.5065], ["O", 0.0905, 0.3073, 0.7718], ["O", 0.6083, 0.557, 0.8286], ["O", 0.984, 0.7017, 0.8213], ["O", 0.4726, 0.0124, 0.8927], ["O", 0.3437, 0.2255, 0.7499], ["Si", 0.199, 0.9515, 0.4823], ["Ga", 0.189, 0.2042, 0.8679], ["Si", 0.5914, 0.6094, 0.8741], ["O", 0.2852, 0.9767, 0.9585], ["O", 0.9057, 0.282, 0.9707], ["Ga", 0.8275, 0.0453, 0.8567], ["Ga", 0.7602, 0.7449, 0.9349], ["O", 0.5127, 0.9228, 0.4775], ["O", 0.1035, 0.6642, 0.4546], ["O", 0.4666, 0.7925, 0.9469], ["O", 0.7391, 0.4191, 0.7012], ["O", 0.1707, 0.0609, 0.6123], ["O", 0.9897, 0.178, 0.5869], ["O", 0.0496, 0.5348, 0.9029], ["O", 0.4898, 0.3034, 0.8949], ["O", 0.8262, 0.3117, 0.4751], ["O", 0.2843, 0.4727, 0.7629], ["Ga", 0.9433, 0.1457, 0.6947], ["Si", 0.7145, 0.1483, 0.6539], ["O", 0.0904, 0.6294, 0.9866], ["O", 0.57, 0.631, 0.6314], ["Ga", 0.8598, 0.1126, 0.7743], ["O", 0.0681, 0.9658, 0.6773], ["Si", 0.2904, 0.6314, 0.6344], ["O", 0.1016, 0.8241, 0.8758], ["O", 0.1129, 0.855, 0.7476], ["O", 0.8635, 0.1857, 0.8977], ["Si", 0.7325, 0.793, 0.5477], ["Ga", 0.6049, 0.0615, 0.5731], ["O", 0.4586, 0.6631, 0.8786], ["Si", 0.0976, 0.3478, 0.6605], ["O", 0.7369, 0.7639, 0.7635], ["O", 0.369, 0.5142, 0.6312], ["O", 0.7317, 0.77, 0.5974], ["O", 0.3478, 0.7328, 0.6073], ["O", 0.3417, 0.8346, 0.7517], ["O", 0.8439, 0.2258, 0.7344], ["O", 0.734, 0.7272, 0.6775], ["O", 0.2806, 0.2637, 0.8251], ["O", 0.2197, 0.9279, 0.814], ["O", 0.8805, 0.822, 0.9765], ["O", 0.1742, 0.0699, 0.4547], ["Si", 0.8088, 0.219, 0.9417], ["O", 0.8567, 0.7661, 0.5271], ["Si", 0.5777, 0.5782, 0.5245], ["Ga", 0.0009, 0.7386, 0.5039], ["Ga", 0.4371, 0.8553, 0.6236], ["O", 0.2316, 0.452, 0.9522], ["O", 0.2857, 0.9122, 0.6569], ["Ga", 0.3055, 0.4408, 0.8201], ["O", 0.5026, 0.1176, 0.9596], ["O", 0.8839, 0.3999, 0.5617], ["O", 0.6939, 0.3033, 0.9366], ["O", 0.6757, 0.0478, 0.8734], ["O", 0.2756, 0.2228, 0.9157], ["Ga", 0.8579, 0.3124, 0.8568], ["Si", 0.3974, 0.234, 0.7958], ["O", 0.5633, 0.3984, 0.6236], ["O", 0.9542, 0.6556, 0.5949], ["O", 0.301, 0.4629, 0.8758], ["O", 0.4941, 0.9201, 0.5776], ["Si", 0.2103, 0.9095, 0.8632], ["O", 0.9856, 0.4225, 0.6464], ["Si", 0.3831, 0.746, 0.909], ["O", 0.0661, 0.8946, 0.4863], ["O", 0.6633, 0.1127, 0.4608], ["Ga", 0.2014, 0.5528, 0.9082], ["O", 0.6791, 0.7111, 0.8888], ["O", 0.9727, 0.042, 0.7401], ["Si", 0.0426, 0.3713, 0.8121], ["O", 0.8341, 0.0766, 0.6635], ["O", 0.4778, 0.1294, 0.8098], ["Si", 0.6181, 0.3589, 0.8986], ["O", 0.2772, 0.6649, 0.6851], ["O", 0.6874, 0.4921, 0.52], ["Si", 0.156, 0.9426, 0.6385], ["Ga", 0.3607, 0.3609, 0.9229], ["Ga", 0.5413, 0.0157, 0.8408], ["O", 0.6842, 0.325, 0.855], ["O", 0.9059, 0.8313, 0.712], ["Si", 0.9692, 0.785, 0.8622], ["Ga", 0.3529, 0.0784, 0.9227], ["Ga", 0.4421, 0.9479, 0.5256], ["O", 0.6227, 0.7147, 0.5301], ["O", 0.6999, 0.9361, 0.5395], ["Ga", 0.2035, 0.5617, 0.7231], ["O", 0.8934, 0.9021, 0.8614], ["O", 0.1011, 0.8359, 0.6122], ["O", 0.6667, 0.6479, 0.444], ["O", 0.7508, 0.0979, 0.9608], ["O", 0.5684, 0.8967, 0.8044], ["Si", 0.4997, 0.5186, 0.6112], ["O", 0.2044, 0.0442, 0.8795], ["O", 0.2742, 0.6785, 0.9292], ["Ga", 0.611, 0.0299, 0.926], ["O", 0.8884, 0.1633, 0.8248], ["O", 0.8417, 0.5817, 0.9535], ["O", 0.6593, 0.3152, 0.7691], ["Ga", 0.6136, 0.4069, 0.8108], ["O", 0.4877, 0.5607, 0.4857], ["Ga", 0.9231, 0.5054, 0.6047], ["Si", 0.0845, 0.7083, 0.59], ["Ga", 0.3595, 0.8197, 0.6985], ["O", 0.2072, 0.7036, 0.7998], ["Si", 0.7054, 0.6747, 0.633], ["Si", 0.7651, 0.8081, 0.7162], ["Si", 0.13, 0.1867, 0.5926], ["Ga", 0.7028, 0.4092, 0.6482], ["O", 0.6877, 0.9299, 0.7248], ["O", 0.1858, 0.4182, 0.6935], ["O", 0.2836, 0.9951, 0.5203], ["O", 0.6218, 0.0779, 0.6269], ["O", 0.905, 0.3975, 0.8112], ["O", 0.6935, 0.8963, 0.9477], ["Ga", 0.2217, 0.3238, 0.7414], ["O", 0.4542, 0.368, 0.8053], ["Si", 0.914, 0.5535, 0.9095]]}, "definitions": "The barrier for holes is the channel's valence edge less the insulator's, and that for electrons is the insulator's conduction edge less the channel's. By our own rule, the glass's valence edge passes over one filled level for every 20 anions, which in oxides usually puts it 0.2 to 0.7 eV under the highest, and with nitrogen can put it further. Its conduction edge passes over up to as many empty levels that are spread over fewer than ten atoms.", "run_times": ["r²SCAN and HSE06 on the channel's crystal in our DFT code (8 atoms): 44 s on 16 vCPUs (Intel Xeon).", "melt, quench and vibrations of the glass with PET-MAD, 6 runs (121 atoms): 2,472 to 2,570 s each on 4 vCPUs (AMD EPYC).", "r²SCAN relaxation of the glass in our DFT code, 6 runs (121 atoms): 271 to 536 s each on 16 vCPUs (AMD EPYC, Intel Xeon).", "levels of the glass in our DFT code, once with HSE06 and twice with dielectric-dependent PBE0, 6 runs (121 atoms): 306 to 722 s each on 16 vCPUs (AMD EPYC).", "melt and quench of the insulator on the channel with PET-MAD, 10 runs (247 atoms): 637 to 1,507 s each on 16 vCPUs (AMD EPYC).", "r²SCAN relaxation of the stack in our DFT code, 10 runs (247 atoms): 247 to 859 s each on 16 vCPUs (AMD EPYC, Intel Xeon)."]}